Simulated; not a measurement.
{"material": "amorphous Sn₃₁Zn₃₀Si₂₄Ga₁₅ oxide", "nominal_atomic_percent": {"Ga": 5.71, "O": 61.9, "Si": 9.14, "Sn": 11.81, "Zn": 11.43}, "how_its_cells_were_made": "The learned potential PET-MAD-S 1.6 cooled 6 melts of about 102 atoms (starting temperature 3300 to 4300 K) at 73 to 94 K/ps, with its pressure corrected to DFT's, to 45% of their starting temperature, and then to 300 K in a few ps. VASP, in r²SCAN+rVV10 without spin, then relaxed each glass's atoms and volume at 0 K. Springs kept the hot anions from pairing. So fast a quench leaves more disorder than a real glass has, and the composition may really crystallise or unmix.", "cell": "Number 3 of 6. One cell's values scatter about the glass's.", "atoms_in_the_cell": {"Ga": 6, "O": 63, "Si": 9, "Sn": 12, "Zn": 12}, "structure": {"method": "A learned potential's quench, last relaxed in r²SCAN+rVV10 by our DFT code.", "cubic_cell_side_angstrom": 10.925, "positions_angstrom": {"Ga": [[0.24, 5.12, 9.55], [7.92, 3.38, 6.42], [7.52, 8.61, 6.19], [10.78, 1.78, 5.55], [6.12, 1.09, 5.36], [3.69, 0.42, 3.91]], "O": [[3.99, 7.18, 8.53], [0.01, 9.57, 2.79], [5.93, 9.17, 9.38], [1.86, 10.89, 4.46], [6.99, 7.02, 8.13], [1.69, 4.62, 10.6], [1.11, 8.3, 7.78], [8.23, 7.22, 5.28], [8.64, 9.7, 5.13], [6.23, 5.15, 9.73], [1.75, 5.62, 5.15], [10.08, 6.22, 4.13], [2.97, 7.24, 2.57], [10.59, 2.14, 8.64], [5.25, 7.5, 4.09], [0.15, 0.2, 6.69], [3.86, 2.06, 2.94], [1.07, 5.21, 7.88], [9.88, 3.76, 3.1], [2.58, 10.59, 7.72], [0.52, 8.37, 5.06], [8.95, 7.74, 2.22], [7.59, 2.8, 8.22], [3.2, 8.52, 5.47], [6.54, 5.25, 1.33], [5.28, 1.31, 8.74], [10.67, 6.82, 10.18], [6.62, 9.2, 2.52], [6.97, 0.5, 6.91], [4.82, 3.36, 0.24], [7.51, 5.22, 3.84], [5.38, 7.91, 0.8], [5.91, 0.41, 3.69], [6.09, 0.47, 1.1], [4.11, 5.81, 0.19], [2.4, 1.63, 10.1], [2.29, 7.76, 10.82], [8.34, 0.3, 2.55], [0.79, 10.37, 10.05], [8.24, 9.21, 7.85], [9.67, 2.12, 0.6], [9.39, 4.48, 9.67], [2.43, 4.31, 2.72], [9.11, 4.67, 5.95], [6.57, 4.75, 6.81], [4.33, 0.76, 5.6], [0.87, 3.23, 5.21], [3.83, 10.12, 10.57], [2.24, 2.29, 7.45], [10.56, 1.11, 3.78], [7.75, 0.77, 9.56], [3.62, 3.6, 5.13], [5.1, 4.36, 3.24], [3.74, 4.38, 8.06], [7.19, 2.94, 2.33], [1.38, 0.77, 1.96], [4.49, 6.29, 6.17], [6.63, 2.8, 5.18], [0.59, 5.98, 2.05], [5.73, 8.77, 6.31], [3.63, 10.16, 2.48], [8.05, 7.81, 10.28], [9.07, 1.88, 6.07]], "Si": [[5.42, 4.87, 0.18], [4.69, 7.8, 5.57], [6.84, 1.32, 8.32], [8.7, 5.73, 4.85], [7.31, 8.42, 8.95], [6.69, 4.43, 2.73], [6.8, 10.8, 2.45], [0.72, 0.01, 3.23], [3.64, 3.58, 3.5]], "Sn": [[4.61, 8.45, 2.53], [9.04, 2.45, 9.74], [4.17, 8.18, 10.19], [1.18, 0.91, 8.55], [5.32, 5.71, 7.97], [1.57, 9.58, 6.29], [9.73, 8.4, 3.97], [2.24, 0.05, 0.39], [9.14, 2.09, 2.47], [2.19, 4.1, 6.57], [2.31, 6.0, 1.07], [0.55, 4.73, 3.73]], "Zn": [[5.4, 4.42, 5.38], [5.63, 10.92, 10.24], [7.39, 8.06, 1.15], [5.36, 2.14, 1.6], [8.12, 5.9, 9.49], [2.03, 7.33, 4.28], [9.0, 10.91, 6.66], [3.85, 1.11, 7.41], [2.2, 6.77, 7.88], [3.11, 3.45, 9.77], [0.71, 8.45, 9.66], [10.17, 6.96, 1.07]]}}, "density": {"method": "The volume that VASP's r²SCAN+rVV10 gave after the learned potential's quench.", "known_error": "It was 4% from the measured density (root mean square) in 45 oxide glasses and dense films.", "g_per_cm3": 4.95}, "thermal_conductivity": {"method": "Calculated by the harmonic theory of Allen and Feldman, in r²SCAN+rVV10 without spin, by our plane-wave PAW DFT code. That relaxed the cell's atoms again at its volume, to 0.003 eV/Å, and found its force constants by perturbation theory, at 500 eV and Γ. They were interpolated to 4×4×4 wavevectors, with the long-ranged forces of the Born charges. A mode's diffusivity sums its couplings to the others by the heat flux, and we gave that sum's delta function a Gaussian's standard deviation of 1.1 meV, which is four spacings of the lower half of the modes. The modes have Bose–Einstein statistics, and the structure is frozen at every temperature. Anharmonicity, the long free paths of sound waves, any electrons' heat and a film's interfaces are left out.", "known_error": "It usually reads low, and it failed its check on films. For about 55 bulk oxide glasses at room temperature, it gave a median 0.8 of the measured value, and 0.65 to 1.1 for eight in ten. About a quarter of those were measured as diffusivities, which we multiplied by our own heat capacities. For 19 oxide and nitride films the median was 0.8 too, but that range was 0.5 to 1.6, and it predicted the changes between one laboratory's films no better than assuming none. In–Zn and In–Ga–Zn oxides read 0.45 to 0.75, and no oxide of Hf or Zr could be checked. Other temperatures are nearly unchecked, and the cold values can be much lower still, as Si₃N₄'s was at 100 K.", "at_300_k_w_per_m_k": 0.705, "along_x_y_and_z_at_300_k_w_per_m_k": [0.725, 0.665, 0.724], "by_temperature_w_per_m_k": {"100 K": 0.424, "150 K": 0.542, "200 K": 0.618, "250 K": 0.669, "300 K": 0.705, "400 K": 0.75, "500 K": 0.776, "600 K": 0.791}}, "dielectric_response": {"method": "Perturbation theory in r²SCAN+rVV10 by our DFT code, on a shifted 2×2×2 mesh, with the ions' part from the harmonic modes at Γ. One soft mode can dominate that part in a cell.", "known_error": "These weren't themselves checked against measurements. In 356 oxide cells both constants were a median 2% above those of a method in VASP, whose static constant erred by about 25% against measured oxides. That one was 1.6 to 1.8 times too high for five of nine films with much La or Zr, and only 0.4 to 0.6 of the four highest measured constants, those of Nb₂O₅, SrTa₂O₆, LaLuO₃ and a bismuth borate.", "electronic_dielectric_constant": 3.47, "static_dielectric_constant": 11.3, "mean_born_charges_e": {"Ga": 2.91, "O": -1.9, "Si": 3.25, "Sn": 3.93, "Zn": 2.14}}, "run_times": ["r²SCAN+rVV10 relaxation, perturbation theory with a field and Allen–Feldman sums in our DFT code (102 atoms): 561 s on 16 vCPUs (AMD EPYC)."]}